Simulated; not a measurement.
{"formula": "Au10Al2Bi", "space_group": "Fmmm", "property": "plasma frequency and Fermi velocity", "method": {"name": "r²SCAN", "program": "The DFT code and BoltzTraP2 26.3.1", "known_error": "In our tests on 28 metals, its plasma frequencies missed the measured ones by 13% in the median and were mostly too high, most of all in the magnets Fe and FeSn, at 1.7 and 2.6 times the measured."}, "notes": ["BoltzTraP2 interpolated the bands from 2835 irreducible k-points. The sums over the Fermi surface are at 300 K, without spin–orbit coupling. The plasma frequency is Drude's, unscreened. All electrons are taken to have one mean free path λ, which isn't calculated. Correlations that make electrons heavier are left out."], "structure": {"cell": {"a": 5.65, "b": 12.265, "c": 14.268}, "sites": [["Au", "8e", 0.25, 0.25, 0], ["Au", "16m", 0, 0.1184, 0.368], ["Au", "16m", 0, 0.1515, 0.163], ["Al", "8d", 0.25, 0, 0.25], ["Bi", "4a", 0, 0, 0]], "relaxed_in": "r²SCAN", "starting_structure": "a calculated one from the Alexandria database"}, "values": {"plasma_frequency_eV": 5.13, "rms_fermi_velocity_1e5_m_per_s": 7.97, "resistivity_times_mean_free_path_1e-16_ohm_m2": 15.8, "lowest_plasma_frequency_eV": 4.52, "highest_plasma_frequency_eV": 5.51, "resistivity_times_mean_free_path_along_best_axis_1e-16_ohm_m2": 13.4, "resistivity_times_mean_free_path_along_worst_axis_1e-16_ohm_m2": 20.2}, "ground_state": {"method": "r²SCAN", "program": "dft", "energy_above_hull_meV_per_atom": 65, "magnetic_order": "none"}, "notes_on_the_results": {"notes": ["The plasma frequency is 5.51 eV along b, 5.32 along c and 4.52 along a, with a root mean square of 5.13. On their own k-mesh, these sums have 0.30 states per eV and atom at the Fermi level.", "The resistivity times λ is 13.4 × 10⁻¹⁶ Ω m² along b, 15.2 along c and 20.2 along a, with a harmonic mean of 15.8."]}, "run_times": {"this_property": ["r²SCAN single point with band energies, 13 runs (13 atoms, 240 k-points): from 16 s (bands at 69 k-points) to 59 s (bands at 709 k-points) on 16 vCPUs, summing to 9.2 min.", "BoltzTraP2, band interpolation and Boltzmann transport, 5 runs (13 atoms, 7 bands): from 9 s (69 irreducible k-points) to 47 s (2,835 irreducible k-points) on 4 vCPUs (AMD EPYC), summing to 95 s.", "Together these used 2.5 vCPU-hours."]}}